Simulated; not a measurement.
{"formula": "La2Zr2O7", "space_group": "Fd-3m", "property": "relaxed structure and ground state", "method": {"name": "PBE", "program": "dft", "in_general": "The crystal is relaxed with density functional theory in a plane-wave PAW code, using PBE, a GGA functional, with spin. DFT starts from a learned potential's guess (PET-MAD or PET-OMat) where that lies near the starting structure, and from the starting structure too where the guess goes far. A few collinear magnetic orders are tried wherever a moment survives, and the relaxation keeps the starting symmetry unless such an order lowers it. All this is at 0 K, for perfectly ordered crystals, without zero-point energy, spin–orbit coupling, a Hubbard U or long-range dispersion forces."}, "structure": {"origin_choice": 2, "cell": {"a": 10.858}, "sites": [["La", "16c", 0, 0, 0], ["Zr", "16d", 0.5, 0.5, 0.5], ["O", "8a", 0.125, 0.125, 0.125], ["O", "48f", 0.4183, 0.125, 0.125]], "relaxed_in": "PBE", "starting_structure": "a measured one from the Crystallography Open Database", "before_relaxation": {"space_group": "Fd-3m", "origin_choice": 2, "cell": {"a": 10.786}, "sites": [["La", "16c", 0, 0, 0], ["Zr", "16d", 0.5, 0.5, 0.5], ["O", "8a", 0.125, 0.125, 0.125], ["O", "48f", 0.42, 0.125, 0.125]]}}, "values": {"volume_Å3_per_atom": 14.55, "density_g_per_cm3": 5.94, "formation_energy_eV_per_atom": -3.493, "band_gap_eV": 4.0, "least_direct_gap_eV": 4.0, "magnetic_order": "none"}, "measured": ["Measured at an unlisted temperature: a = 10.786 Å (Deiseroth and Müller-Buschbaum, Zeitschrift für anorganische und allgemeine Chemie, 1970; COD 2002248). The relaxed volume is 2.0% larger. In the measured cell, the relaxed fractional coordinates put every atom within 0.02 Å of its measured place."], "notes_on_the_results": {"notes": ["Relaxed La₂Zr₂O₇: space group Fd-3m, 22 atoms in the primitive cell, 14.55 Å³ per atom, 5.94 g/cm³", "Neighbours: La has 8 O (2 at 2.35 and 6 at 2.65 Å, the nearest two 180° apart). Zr has 6 O at 2.11 Å [ZrO₆ octahedron, angles 83 to 97°]. O1 has 4 La at 2.35 Å. O2 has 2 Zr at 2.11 Å (130° apart) and 2 La at 2.65 Å. The shortest La–La distance is 3.84 Å, La–Zr 3.84 Å and Zr–Zr 3.84 Å.", "Formation energy: −3.493 eV per atom, from double hcp La (space group P6_3/mmc), hcp Zr (space group P6_3/mmc) and O₂ molecules.", "Magnetism: no moments survive from a start with parallel spins.", "Band gap (PBE): 4.00 eV, direct, at Γ."]}, "run_times": {"this_calculation": ["PBE single point, 2 runs (22 atoms): 7 s (3×3×3 k-mesh, spin-polarised) and 7 s (5×5×5 k-mesh) on 4 vCPUs (AMD EPYC).", "PBE relaxation (22 atoms, 3×3×3 k-mesh, 5 steps): 7 s on 4 vCPUs (AMD EPYC).", "PBE single point with band energies, 2 runs (22 atoms, 3×3×3 k-mesh): 5 s (bands at 5 k-points) and 8 s (bands at 20 k-points) on 4 vCPUs (AMD EPYC).", "Together these used 2.3 vCPU-minutes."]}}